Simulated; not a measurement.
{"formula": "LaCuOS", "space_group": "P4/nmm", "property": "the band gap in LAK, TASK, mTASK or HLE17, semilocal stand-ins for a hybrid", "method": {"name": "a meta-GGA made for gaps, starting from the crystal as relaxed in r²SCAN", "program": "VASP 6.6.1", "settings": {"functional": "TASK"}, "run_in": "TASK", "in_general": "Each meta-GGA is self-consistent on the ground state's structure and magnetic order, without spin–orbit coupling. In our tests against measured gaps, mean errors for s–p semiconductors and wide-gap insulators were: TASK +0.1 and −0.5 eV, mTASK +0.4 and +0.5, LAK −0.2 and −2.4, HLE17 −0.3 and −1.7, and r²SCAN −0.6 and −2.5. All were low for oxides with empty d shells, and TASK averaged −0.7 in oxides and fluorides. VASP gives the levels, and our own scripts find the band edges. Any check in GPAW calls Libxc through a wrapper of our own for LAK and HLE17, and makes some of its PAW files afresh."}, "values": {"band_gap_in_TASK_in_eV": 2.42, "excess_of_the_least_direct_gap_over_the_band_gap_in_TASK_in_eV": 0}, "structure": {"origin_choice": 2, "cell": {"a": 3.98, "c": 8.536}, "sites": [["La", "2c", 0.25, 0.25, 0.3515], ["Cu", "2a", 0.75, 0.25, 0], ["O", "2b", 0.75, 0.25, 0.5], ["S", "2c", 0.25, 0.25, 0.8419]], "relaxed_in": "r²SCAN", "starting_structure": "a measured one from the Crystallography Open Database"}, "notes_on_the_results": {"notes": ["Band gap in TASK, by VASP, on the structure that r²SCAN gave: 2.42 eV, direct, at Γ.", "Band gap in r²SCAN itself, by our DFT code in the ground state: 1.93 eV, direct, at Γ."]}, "run_times": {"this_calculation": ["VASP, TASK ground state and band-edge search (8 atoms, 64 k-points): 4.4 min on 16 vCPUs (AMD EPYC)."]}}